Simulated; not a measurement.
{"formula": "ZnGa4As4S", "space_group": "R3m", "property": "point defect", "of": {"defect": "S on As's site", "site": ["As", "3a", 0, 0, 0.9505]}, "method": {"name": "r²SCAN supercell at one k-point, searched from several starting structures in PBEsol, corrected for its size, and set against HSE06's band edges", "program": "VASP 6.6.1, with our DFT code for the band edges and the permittivity, and pydefect 0.10.1 for the correction"}, "notes": ["Only the nearest neighbours are listed, so longer bonds may be left out."], "values": {"host_band_gap_eV": 1.42, "stable_charges": [1, 0], "transition_levels": [{"charges": "+1/0", "above_valence_band_eV": 1.42, "below_conduction_band_eV": 0.01, "kind": "shallow donor"}], "formation_energy_with_fermi_level_at_valence_band_top_eV": {"+1": -0.44, "0": 0.97, "-1": 3.09}, "formation_energy_with_fermi_level_in_mid_gap_eV": 0.27, "growth_for_these_energies": {"favours_the_defect": "most", "chemical_potentials_from_elements_at_0_K_eV": {"S": -1.17, "As": -0.52}, "in_equilibrium_with": ["the phases into which the crystal would decompose, in its place", "solid GaAs from the Materials Project", "solid GaS from the Materials Project"]}, "opposite_growth": {"chemical_potentials_from_elements_at_0_K_eV": {"S": -1.75, "As": -0.23}, "in_equilibrium_with": ["the phases into which the crystal would decompose, in its place", "solid ZnS from the Materials Project", "solid Zn₃As₂ from the Materials Project", "solid ZnAs₂ from the Materials Project"], "adds_to_formation_energy_eV": 0.87}}, "structure": {"cell": {"a": 3.977, "c": 48.6}, "sites": [["Zn", "3a", 0, 0, 0], ["Ga", "3a", 0, 0, 0.1994], ["Ga", "3a", 0, 0, 0.3978], ["Ga", "3a", 0, 0, 0.6003], ["Ga", "3a", 0, 0, 0.7985], ["As", "3a", 0, 0, 0.1486], ["As", "3a", 0, 0, 0.5496], ["As", "3a", 0, 0, 0.7477], ["As", "3a", 0, 0, 0.9505], ["S", "3a", 0, 0, 0.3501]], "relaxed_in": "r²SCAN", "starting_structure": "a calculated one, made by putting other elements into a structure from the Materials Project or the Crystallography Open Database and relaxing it with the learned potential PET-OMat"}, "ground_state": {"method": "r²SCAN", "program": "our DFT code", "energy_above_hull_meV_per_atom": 22, "magnetic_order": "none"}, "notes_on_the_results": {"notes": ["Charges from +1 to −1 were calculated, in a supercell of 70 atoms whose images lie 10.5 Å apart. There, at one mean-value k-point, away from Γ, VASP relaxed 13 defect structures with PBEsol, and then, with r²SCAN, the best at each charge that the defect held. A relaxation stops, often at its first step in the second functional, once it is predicted to gain under 4 meV more in the first or 8 meV in the second, and that gain is counted. One that runs out of steps may have up to 50 meV left. The size correction (after Kumagai and Oba) uses a static permittivity of 12.3 to 12.8 by axis. Of three sites it is on the one that is lowest at a charge of +1, by 0.40 and 0.55 eV in PBEsol. Its other charges were started only there, and on another site its levels may differ. Of the four sites that As has, only three were calculated.", "Aligned by the mean electrostatic potential, HSE06's valence-band top lies 0.16 eV below r²SCAN's, and its conduction-band bottom 0.24 eV above r²SCAN's, whose gap is 1.02 eV with the supercell's settings. Unless it is said below, a deep level stays put while those edges move, so its depth changes by that edge's shift.", "The level (+1/0) is shallow: no deeper state of its electron was found by a search that began in PBEsol, and a hydrogen-like model with a calculated band mass of 0.095 free-electron masses binds it by under 0.01 eV. No negative state was found to be stable in the gap (though the crossing (+1/−1) lies only 0.34 eV inside the conduction band).", "At a charge of +1, it has 1 Zn at 2.40 Å and 3 Ga at 2.46 Å, where As had 1 Zn at 2.41 Å and 3 Ga at 2.44 Å.", "At a charge of −1 it or the atoms near it can rearrange, but the best such structure that was found misses being stable by 0.69 eV where it comes nearest: it has 3 Ga at 2.39 Å, where As had 1 Zn at 2.41 Å and 3 Ga at 2.44 Å (of which 1 Zn is now 3.60 Å away), and one Zn atom has moved 1.1 Å away from the defect's site.", "These energies put the crystal 22 meV per atom above its competing phases of other formulas, which is within the functional's error, so it is taken as level with them, which narrows the chemical potentials' range or fixes them.", "At a charge of −1 the extra electrons spread widely from each of the search's usual starting structures that settled in PBEsol, whose conduction band lies too low. So four distorted starting structures were relaxed again at a k-point where that band lies 0.45 eV higher. The lowest structure that kept those electrons localised was relaxed in r²SCAN at the usual k-point, and kept them there too.", "With the Fermi level less than 0.44 eV above the valence-band top its energy is below zero, so it would form until it had pushed the Fermi level back.", "The remaining notes are on the crystal's structure and ground state.", "At its size, the gap in r²SCAN is typically 20 to 40% too narrow, by our tests, and can be under half the real one."], "on_the_method": {"known_error": "This sort of defect wasn't checked systematically, but donors' levels deeper than 0.1 eV were 0.4 eV from measured ones on average, and anion vacancies' 0.6 eV; formation energies were 0.5 eV off for Schottky and Frenkel pairs, nearly all in halides, and a like calculation of neutral oxygen vacancies was 0.8 eV off."}}, "run_times": {"this_property": ["Our DFT code, r²SCAN single point (10 atoms, 49 k-points): 7 s on 4 vCPUs (Intel Xeon 6975P-C).", "Our DFT code, HSE06 single point with band energies (10 atoms, 100 k-points, bands at 2 k-points): 1.9 min on 16 vCPUs (AMD EPYC).", "Our DFT code, r²SCAN single point with band energies (10 atoms, 100 k-points, bands at 4 k-points): 11 s on 4 vCPUs (AMD EPYC).", "Our DFT code, r²SCAN DFPT Γ-point phonons, permittivity and Born charges with their ground state (10 atoms, 121 k-points, 484-point k-mesh for the density and further k-points of its own for the field's response): 3.0 min on 16 vCPUs (AMD EPYC).", "pydefect, finite-size charge corrections, 13 runs: 2 s each on 4 vCPUs (Intel Xeon), summing to 26 s.", "Its runs, timed or not, include those on the perfect crystal, and any on an element, but not those behind its hull of competing phases."]}}